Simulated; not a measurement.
{"formula": "Sr3Cu4Au2", "space_group": "C2/m", "property": "plasma frequency and Fermi velocity", "method": {"name": "r²SCAN", "program": "The DFT code and BoltzTraP2 26.3.1", "known_error": "In our tests on 28 metals, its plasma frequencies missed the measured ones by 13% in the median and were mostly too high, most of all in the magnets Fe and FeSn, at 1.7 and 2.6 times the measured."}, "notes": ["BoltzTraP2 interpolated the bands from 757 irreducible k-points. The sums over the Fermi surface are at 300 K, without spin–orbit coupling. The plasma frequency is Drude's, unscreened. All electrons are taken to have one mean free path λ, which isn't calculated. Correlations that make electrons heavier are left out."], "values": {"plasma_frequency_eV": 4.92, "rms_fermi_velocity_1e5_m_per_s": 7.87, "resistivity_times_mean_free_path_1e-16_ohm_m2": 16.5, "lowest_plasma_frequency_eV": 3.84, "highest_plasma_frequency_eV": 5.43, "resistivity_times_mean_free_path_along_best_axis_1e-16_ohm_m2": 13.9, "resistivity_times_mean_free_path_along_worst_axis_1e-16_ohm_m2": 24.8}, "structure": {"cell": {"a": 11.318, "b": 4.369, "c": 8.685, "beta": 103.59}, "sites": [["Sr", "2a", 0, 0, 0], ["Sr", "4i", 0.3337, 0, 0.3329], ["Cu", "4i", 0.0522, 0, 0.3947], ["Cu", "4i", 0.2736, 0, 0.9511], ["Au", "4i", 0.3873, 0, 0.7242]], "relaxed_in": "r²SCAN", "starting_structure": "a calculated one from the Alexandria database"}, "ground_state": {"method": "r²SCAN", "program": "dft", "energy_above_hull_meV_per_atom": 61, "magnetic_order": "none"}, "notes_on_the_results": {"notes": ["The plasma frequency is 5.43 eV at 12° from [10−1], 5.33 along b and 3.84 at 4° from [101], with a root mean square of 4.92. On their own k-mesh, these sums have 0.35 states per eV and atom at the Fermi level.", "The resistivity times λ is 13.9 × 10⁻¹⁶ Ω m² at 11° from [10−1], 14.4 along b and 24.8 at 5° from [101], with a harmonic mean of 16.5."]}, "run_times": {"this_property": ["r²SCAN single point with band energies, 5 runs (9 atoms, 240 k-points): from 14 s (bands at 112 k-points) to 30 s (bands at 757 k-points) on 16 vCPUs (AMD EPYC), summing to 1.9 min.", "BoltzTraP2, band interpolation and Boltzmann transport, 3 runs (9 atoms, 5 bands): from 8 s (112 irreducible k-points) to 9 s (757 irreducible k-points) on 4 vCPUs (Intel Xeon), summing to 25 s.", "Together these used 32 vCPU-minutes."]}}